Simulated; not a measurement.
{"formula": "Ta5VSb2", "space_group": "P-4m2", "property": "orbital make-up of the electronic states", "method": {"name": "r²SCAN, with Löwdin's projections of the states", "program": "our DFT code", "known_error": "In our tests on 61 crystals, our DFT code and VASP agreed within 0.05 eV on a centre and 1 point on a share nine times in ten, but another choice of orbitals often changes a share by 10 to 60% of itself, and typically moves a centre by 0.1 eV, or by 0.3 for an early metal's d and 0.7 for a metal's p."}, "notes": ["Our DFT code projects the states on free atoms' orbitals, made orthogonal by Löwdin's method, and our own script averages over energy, so counts and shares are approximate.", "A shell's centre is the mean energy of the middle 80% of its filled states, over all its element's atoms, and its marks are the means around their 10% and 90% points. Its count includes its share of the bonds, so a formally empty shell has one too.", "Energies are from the Fermi level, and states are counted down to −17 eV. A shell may have gaps between its marks, so its centre is a mean and needn't be a level. Weight in a distant band can pull a mark far out, and the centre too.", "Densities of states are of both spins, and are converged to about 5%, except beside narrow peaks and in dips. Those at the Fermi level are averaged over about 0.1 eV, so beside a steep edge they take in its tail.", "The rest of the states lies in shells that aren't named, such as most elements' outer s, or in no orbital, as between the atoms. Most metals' empty p shells aren't projected on, so their neighbours' counts and shares take in part of that weight.", "These states are calculated without spin–orbit coupling, which would split Sb 5p and Ta 5d."], "values": {"filled_shells": {"Ta 5d": {"electrons_per_atom": 4.2, "centre_eV": -2.17, "lower_mark_eV": -5.4, "upper_mark_eV": -0.5}, "V 3d": {"electrons_per_atom": 4.0, "centre_eV": -1.35, "lower_mark_eV": -3.6, "upper_mark_eV": -0.3}, "Sb 5s": {"electrons_per_atom": 1.4, "centre_eV": -11.09, "lower_mark_eV": -11.7, "upper_mark_eV": -8.0}, "Sb 5p": {"electrons_per_atom": 3.4, "centre_eV": -4.69, "lower_mark_eV": -6.5, "upper_mark_eV": -1.9}}, "states_at_the_fermi_level_per_eV_per_atom": 0.33, "mean_states_per_eV_per_atom_in_ranges_from_the_fermi_level": {"−1.5 to 0 eV": 0.97, "−0.3 to 0 eV": 0.62, "0 to 0.3 eV": 0.25, "0 to 1.5 eV": 0.47}, "shares_at_the_fermi_level_percent": {"Ta 5d": 65, "V 3d": 28, "Sb 5p": 1, "the rest": 5}, "states_at_the_fermi_level_per_eV_per_atom_of_its_element": {"Ta 5d": 0.34, "V 3d": 0.72, "Sb 5s": 0.003, "Sb 5p": 0.019}}, "structure": {"cell": {"a": 5.241, "c": 5.178}, "sites": [["Ta", "1a", 0, 0, 0], ["Ta", "4k", 0.2505, 0.5, 0.2457], ["V", "1d", 0, 0, 0.5], ["Sb", "2g", 0, 0.5, 0.7415]], "relaxed_in": "r²SCAN", "starting_structure": "a calculated one from the Open Quantum Materials Database"}, "ground_state": {"method": "r²SCAN", "program": "our DFT code", "energy_above_hull_meV_per_atom": 25, "magnetic_order": "none"}, "notes_on_the_results": {"notes": ["Within 1.5 eV of the Fermi level the density of states, per eV and atom and averaged over about 0.1 eV, is highest (1.28) at −0.85 eV. It stays above half of that from −2.83 to −0.18 eV, which reaches beyond those 1.5 eV. Within 1.5 eV of the Fermi level it is lowest (0.24) at +0.15 eV."]}, "run_times": {"this_property": ["Our DFT code, r²SCAN single point with density of states (8 atoms, 7×7×7 k-mesh, 13×13×13 k-mesh for the density of states): 39 s on 16 vCPUs (Intel Xeon)."]}}